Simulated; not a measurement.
{"formula": "KAgZnCl4", "space_group": "P2_1/m", "property": "effective masses", "method": {"name": "r²SCAN+rVV10 without spin–orbit coupling or phonons, as the bare bands' conductivity masses, averaged over each edge's carriers at 300 K", "program": "The DFT code and BoltzTraP2 26.3.1", "known_error": "We have no test on bands as narrow as its holes', whose masses depend strongly on the functional, and whose real carriers often hop as small polarons, while in our tests the electrons' masses of 12 semiconductors were 8% off HSE06's."}, "notes": ["A carrier's mass is the harmonic mean over directions.", "The distance to the next band is the least at one k-point, among the states within 0.1 eV of the edge.", "Values are capped at 50 mₑ. A heavier mass is only rough, and the interpolation's noise can make it far too light.", "Coordinates of k are in the reciprocal axes of the conventional cell.", "The remaining notes are on the crystal's structure and ground state.", "r²SCAN+rVV10 puts Cu's and Ag's filled d levels too high, so such a compound's gap is typically 1 to 2 eV too narrow, and can close."], "structure": {"cell": {"a": 6.381, "b": 6.854, "c": 8.248, "beta": 106.2}, "sites": [["K", "2e", 0.2402, 0.25, 0.0574], ["Ag", "2e", 0.2131, 0.25, 0.5516], ["Zn", "2e", 0.7746, 0.25, 0.6745], ["Cl", "2e", 0.5375, 0.25, 0.418], ["Cl", "2e", 0.6034, 0.25, 0.8784], ["Cl", "4f", 0.0182, -0.002, 0.7234]], "relaxed_in": "r²SCAN+rVV10", "starting_structure": "a calculated one from the Alexandria database"}, "values": {"electron_mass_mₑ": 0.42, "electron_masses_by_direction_mₑ": {"along a": 0.4, "along b": 0.41, "normal to the ab plane": 0.47}, "electron_density_of_states_mass_mₑ": 0.42, "effective_density_of_conduction_states_at_300_K_per_cm3": 6.8e+18, "conduction_bottom_at": "Γ", "distance_to_the_next_conduction_band_eV": 1.3, "hole_mass_mₑ": 9.2, "hole_masses_by_direction_mₑ": {"along b": 3.6, "at 12° from c": 35, "at 12° from the normal to the bc plane": "over 50"}, "hole_density_of_states_mass_mₑ": 8.7, "effective_density_of_valence_states_at_300_K_per_cm3": 6.4e+20, "valence_top_at": "zone-boundary point k = (0, 0, 0.5)", "distance_to_the_next_valence_band_eV": 0.0}, "ground_state": {"method": "r²SCAN+rVV10", "program": "dft", "energy_above_hull_meV_per_atom": 21, "magnetic_order": "none"}, "notes_on_the_results": {"notes": ["Holes, whose edge lies at the zone-boundary point k = (0, 0, 0.5): 3.56 mₑ along b, 35.1 at 12° from c and 61 at 12° from the normal to the bc plane, with a harmonic mean of 9.21. Their density-of-states mass, with all bands and valleys, is 8.70 mₑ. At the edge's own wavevector, the next band lies 0.22 eV lower. Among the states within 0.1 eV of the edge, that vertical distance falls to zero."]}, "run_times": {"this_property": ["r²SCAN+rVV10 single point with band energies, 6 runs (14 atoms, 30 k-points): from 5 s (bands at 42 k-points) to 27 s (bands at 238 k-points) on 16 vCPUs, summing to 85 s.", "BoltzTraP2, band interpolation and Boltzmann transport (14 atoms, 5 bands, 421 irreducible k-points): 23 s on 4 vCPUs (AMD EPYC).", "Together these used 24 vCPU-minutes."]}}